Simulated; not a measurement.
{"material": "amorphous Ga₁O₁.₀₉N₀.₂₇ on Ge", "family": "amorphous insulators on silicon, germanium and other cubic channels", "design": {"channel": "Ge", "host": "Ga", "guest": null, "share": 0.4, "nitrogen": 0.2}, "what": "band alignment of amorphous Ga₁O₁.₀₉N₀.₂₇ and Ge(001), as the mean of 10 stacks", "method": "A stack is periodic, with two abrupt interfaces on Ge(001), and has no native oxide, interlayer, hydrogen or fixed charge. The insulator has just enough extra anions to take the electrons of the faces' cut bonds. The insulator was melted and quenched between the faces by the learned potential PET-MAD, with every mass set to 25 u, under restraints that keep the channel whole, its back bonds free of anions, the anions apart and the film unpolarised. Then r²SCAN relaxed it for up to about eight steps at one k-point, with the channel's inner planes held, and lined up the two sides by the potentials at their atoms. The insulator's edges are medians over 6 cells of the glass alone, which PET-MAD quenched and r²SCAN relaxed. They are from PBE0 with 1/ε∞ of exact exchange, in one snapshot of PET-MAD's zero-point and 300 K vibrations. The channel's edges are HSE06's at r²SCAN's lattice, with the valence edge raised as spin–orbit coupling raises r²SCAN's. The code is our DFT code, but for the channel's lattice and spin–orbit shift and the glass's ε∞, which are VASP's. The optical permittivity is from r²SCAN in VASP.", "check_against_measurements": {"summary": "This method failed its check, against internal photoemission from one group on 12 channels and photoemission from seven groups on silicon. Between channels, a change in the insulator's conduction edge over the channel's valence edge was 0.68 eV off (root mean square), where 0.5 was allowed and predicting no change gives 0.70. A change of insulator was 0.69 eV off for electrons, against 0.64, and 0.87 for holes, against 0.92. Without silica, both were about twice as far off as predicting no change. Against internal photoemission, the conduction edges of insulators other than silica lay 0.5 eV too low on silicon, on average, and 0.5 eV too high on germanium. Barriers for holes were 0.7 eV too high on average, and Al₂O₃'s and HfO₂'s on silicon 0.9 to 2.3 eV too high. Nine of the alloy channels weren't compared, SiGe among them. The channel's gap, which the barrier for electrons subtracts, is unchecked, as are the density, the permittivity and the bonds.", "properties": {}}, "caveats": ["The potential feels no long-range field, and it sets where the ions near the interface end up, and so the interface's dipole. Melting eight pairs again in r²SCAN moved their mean barriers by up to 0.7 eV, and the standard errors leave that out.", "A stack has a gap if r²SCAN gives it over 0.3 eV at its one k-point. The others are averaged in, and the mean is unsound if they are the majority.", "By our own rule, a cell is partly crystallised if its cations' strongest Bragg peak is over half a perfect crystal's. Glassy ones have 0.15 to 0.4 of it, and some lie between.", "The hybrid's gaps of these glasses can miss those of real films by about 2 eV either way. Silica's is 9.9 eV against a measured 8.9 (Afanas'ev and Stesmans, 2000)."], "percent_of_stacks_with_a_gap": 60.0, "channel_gap_ev": 0.618, "values": {"electron_barrier_ev": 0.213, "hole_barrier_ev": 2.801, "insulator_gap_ev": 3.631, "density_g_cm3": 5.069, "optical_permittivity": 3.848}, "standard_errors_of_sampling": {"electron_barrier_ev": 0.113, "hole_barrier_ev": 0.151, "insulator_gap_ev": 0.104, "density_g_cm3": 0.054, "optical_permittivity": 0.033}, "standard_deviation_between_stacks_ev": 0.353, "with_the_glass_edges_from": {"r2scan": {"electron_barrier_ev": -0.438, "hole_barrier_ev": 1.778}, "hse06": {"electron_barrier_ev": -0.093, "hole_barrier_ev": 2.41}, "dielectric_dependent_pbe0_at_rest": {"electron_barrier_ev": 0.281, "hole_barrier_ev": 2.877}}, "partly_crystallised_but_counted_with_the_rest": {"stacks": "0 of 10", "cells_of_the_glass": "0 of 6"}, "definitions": "The barrier for holes is the channel's valence edge less the insulator's, and that for electrons is the insulator's conduction edge less the channel's. By our own rule, the glass's valence edge passes over one filled level for every 20 anions, which in oxides usually puts it 0.2 to 0.7 eV under the highest, and with nitrogen can put it further. Its conduction edge passes over up to as many empty levels that are spread over fewer than ten atoms.", "run_times": ["r²SCAN and HSE06 on the channel's crystal in our DFT code (8 atoms): 44 s on 16 vCPUs (Intel Xeon).", "melt, quench and vibrations of the glass with PET-MAD, 6 runs (130 atoms): 6,587 to 6,992 s each on 4 vCPUs (AMD EPYC).", "r²SCAN relaxation of the glass in our DFT code, 6 runs (130 atoms): 190 to 612 s each on 16 vCPUs (AMD EPYC, Intel Xeon).", "levels of the glass in our DFT code, once with HSE06 and twice with dielectric-dependent PBE0, 6 runs (130 atoms): 542 to 1,882 s each on 16 vCPUs (AMD EPYC, Intel Xeon).", "melt and quench of the insulator on the channel with PET-MAD, 10 runs (261 atoms): 1,251 to 1,640 s each on 16 vCPUs (AMD EPYC).", "r²SCAN relaxation of the stack in our DFT code, 10 runs (261 atoms): 333 to 1,346 s each on 16 vCPUs (AMD EPYC, Intel Xeon)."]}